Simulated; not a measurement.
{"fragment": "HCHO", "formula": "CH2O", "face": "tetragonal MoSi₂(110)", "about": "Part of a network of reactions for the thermal atomic layer deposition of MoSi2 on itself. The slab was cut from the crystal at rev-vdW-DF2's lattice (a = 3.215, c = 7.867 Å), and is 6.8 Å thick, with its lowest 50% of atoms held and Mo and Si outermost. In rev-vdW-DF2 its surface energy is 8% above that of the lowest face that was tried, (112), at chemical potentials midway between those of the film's equilibria with its two neighbouring solids. In rev-vdW-DF2's tests of this slab with Cl, CO and an adatom, a finer k-mesh than the energies' moved an energy of adsorption by up to 0.005 eV (0.2%), a wider cell (where the site was the same) by 0.007 eV (0.3%), and more held layers by 0.04 eV (2.1%), where the percentages are of those energies' mean size. The film is taken to be this form of the crystal, though it may grow in another, or be amorphous.", "method": "Plane-wave PAW DFT. rev-vdW-DF2 made the structures and vibrations, from starts that learned potentials proposed, and r²SCAN+rVV10, optB88-vdW and RPBE are single points on those structures. optB88-vdW is close kin to rev-vdW-DF2, so their agreement shows little, and RPBE has no dispersion, so it binds large fragments too weakly. A star marks what is adsorbed. Each fragment is alone in its cell on a clean face, where a film that grows is crowded and rough. Energies are electronic, with no zero-point energy unless they say so. The slab is Mo28Si56, with its lowest 42 atoms held, in a cell of 1.25 nm² by 22.5 Å, with a dipole correction. Its k-mesh is 2×2 shifted for structures and 3×3 for energies, which are extrapolated from a Gaussian smearing of 0.2 eV. Each energy had a search for lower electronic states. rev-vdW-DF2's also tested for a magnet, and the other methods have spin only where it found one. Free molecules and solids were relaxed in rev-vdW-DF2 too, in cells and meshes of their own, and each method has one cutoff for them and the slab. Atoms count as bonded within 1.22 times the sum of their covalent radii plus 0.1 Å, and hollows of different stacking aren't told apart. Wavenumbers are with the slab held still, so by the reduced mass the stretch of a bond to one of its atoms is too low, by up to about half where that atom is much the lighter.", "search": "The learned potential PET-MAD relaxed 40 starts, which were made by docking it at random sites. It then tried 16 changes to the lowest. Another learned potential relaxed 96 more starts. DFT relaxed 2 of the proposed structures.", "known_errors": ["Against 9 binding energies of H, O and small molecules on Ru, Rh and Ir, derived from measurements, the mean absolute error was 0.33 eV (29% of the mean size) in rev-vdW-DF2, 0.49 (43%) in r²SCAN+rVV10, 0.33 (29%) in optB88-vdW and 0.29 (25%) in RPBE. In rev-vdW-DF2, all of them were too strong. RPBE's error is mostly that of NH₃ and two alkanes, which it binds too weakly or not at all. In rev-vdW-DF2, 7 differences between them of over 0.2 eV (0.61 on average) were 25% off, and 100% had the right sign. So rev-vdW-DF2 missed our pass mark (0.2 eV and 25%, with differences under 50% off and 85% right in sign). Trends between faces are barely tested. No measured case had a halogen, a precursor or a large ligand, or was on Mo or a compound.", "A random 75 early fragments were searched again, about three times as hard and from another seed. In rev-vdW-DF2 that found a state over 0.1 eV lower (3% of a mean formation energy) in 6 of them, by at most 0.8 eV. The larger ones among them had had about 50 to 65 starts on PET-MAD, where later ones have 112."], "adsorption_energy_eV": {"reaction": "HCHO(g) → HCHO*", "rev-vdW-DF2": -1.94, "r²SCAN+rVV10": -2.19, "optB88-vdW": -1.9, "RPBE": -1.08, "range": "1.11 eV, 62% of their mean size (0.29 eV without RPBE)", "signs": "agree"}, "formation_energy_eV": {"reaction": "CH4(g) + H2O(g) → HCHO* + 2 H2(g)", "rev-vdW-DF2": 0.4, "r²SCAN+rVV10": 0.42, "optB88-vdW": 0.37, "RPBE": 1.29, "range": "0.92 eV, 148% of their mean size (0.05 eV without RPBE)", "signs": "agree"}, "desorption": {"about": "Whole, by detailed balance with an ideal gas, assuming that every collision sticks with no barrier, on 15 sites a nm². It may react sooner. The adsorbate's atoms vibrate harmonically on a rigid slab, with imaginary modes and those under 50 cm⁻¹ raised to that, which understates the entropy of what is loosely bound.", "°C": [200, 300, 400], "rev-vdW-DF2_zero_point_change_on_adsorbing_eV": 0.08, "free_energy_of_adsorption_at_10_Pa_eV": {"rev-vdW-DF2": [-0.6, -0.33, -0.06], "r²SCAN+rVV10": [-0.85, -0.58, -0.31], "optB88-vdW": [-0.56, -0.29, -0.02], "RPBE": [0.26, 0.53, 0.79]}, "log10_rate_constant_per_s": {"rev-vdW-DF2": [-2.2, 1.2, 3.6], "r²SCAN+rVV10": [-4.9, -1.0, 1.7], "optB88-vdW": [-1.8, 1.6, 3.9], "RPBE": [6.9, 8.8, 10.0], "range": [11.8, 9.8, 8.3], "range_without_RPBE": [3.1, 2.6, 2.2]}}, "in_rev-vdW-DF2": {"bonded": "C to 1 Mo and 1 Si; H to 1 Mo; O to 1 Mo and 1 Si", "bonds_to_the_slab_Å": {"C1–Si(s)": [1.94], "C1–Mo(s)": [2.61], "H2–Mo(s)": [2.14], "O4–Si(s)": [1.78], "O4–Mo(s)": [2.38]}, "own_bonds_Å": {"C1–H2": 1.15, "C1–H3": 1.1, "C1–O4": 1.45}, "bader_charge_e": -1.45, "bader_charges_e": {"C1": -0.22, "H2": -0.04, "H3": 0.07, "O4": -1.26}, "work_function_eV": {"clean": 4.45, "with_it": 4.31}, "d_band_centre_of_the_bonded_atoms_when_clean_eV": -0.11, "largest_move_of_a_slab_atom_Å": 0.21, "wavenumbers_cm-1": "193 317 338 482 532 646 914 1078 1178 1405 2414 2960", "poses_and_their_eV_above_it_on_the_structures_mesh": [["C to 1 Mo and 1 Si; H to 1 Mo; O to 1 Mo and 1 Si", 0.0], ["C to 1 Mo; O to 1 Mo and 1 Si", 0.5]], "structure_Å": "C1 0.00 0.00 1.59; H2 0.59 0.95 1.86; H3 -0.63 -0.16 2.48; O4 0.92 -1.10 1.43; Si(s) -1.05 -0.11 -0.04; Mo(s) 0.80 1.84 -0.07; Si(s) 1.83 -0.68 -0.05; Mo(s) -0.03 -2.70 -0.05"}, "run_times": ["a search for a fragment's poses with the learned potential PET-MAD (88 atoms): 199 s on 16 vCPUs (AMD EPYC).", "relaxations with a learned potential, and not DFT (88 atoms): 11 s on one shared H100.", "rev-vdW-DF2 relaxation of a slab, 3 runs (84 to 88 atoms): 23 to 101 s each on 16 vCPUs (AMD EPYC, Intel Xeon).", "rev-vdW-DF2 single point on a slab, with a search for lower electronic states, 3 runs (84 to 88 atoms): 35 to 324 s each on 16 vCPUs (AMD EPYC, Intel Xeon).", "r²SCAN+rVV10 single point on a slab, with a search for lower electronic states, 2 runs (84 to 88 atoms): 251 to 256 s each on 16 vCPUs (Intel Xeon).", "optB88-vdW single point on a slab, with a search for lower electronic states, 2 runs (84 to 88 atoms): 47 to 63 s each on 16 vCPUs (AMD EPYC, Intel Xeon).", "RPBE single point on a slab, with a search for lower electronic states, 2 runs (84 to 88 atoms): 47 to 101 s each on 16 vCPUs (Intel Xeon).", "rev-vdW-DF2 force constants of an adsorbate by finite differences in the DFT code (88 atoms): 315 s on 16 vCPUs (AMD EPYC)."]}